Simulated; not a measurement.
{"material": "amorphous SiO₂/largely crystalline HfO₂ with an oxide layer of 50% Dy and 50% V", "family": "dipole layers between amorphous silica and largely crystalline hafnia", "design": {"dopant": "Dy", "codopant": "V", "share": 50}, "added_cations_1e14_per_cm2": {"Dy": 3.63, "V": 3.63}, "method": "Learned potentials made this structure. NEP89 quenched the two films, and PET-MAD relaxed them, and then, with every mass set to 25 u, melted the middle of the stack at 5000 K, held it at 3200 K for 4.5 ps, cooled it to 1400 K in 9 ps and then to 100 K, and relaxed it. r²SCAN in our DFT code at 500 eV (PAW, Γ point, dipole correction) then relaxed it for up to 12 steps, towards 0.12 eV/Å. Atoms tagged 0 stayed where the potentials put them, and those tagged 2 moved as one body. The undoped stacks' and crystalline oxides' values were calculated beforehand in our DFT code, with the same PAW files. A threshold shift is the vacuum step of a blank, which is the same stack with a layer of HfO₂, less this stack's. The learned potential is poor for open 4f shells, so it melted Y in place of Dy, and only the DFT relaxation tells the two apart. There Dy is trivalent, with its 4f electrons held in the core, so their levels are left out of the gap.", "check_against_measurements": "This method missed its check: for six elements, differences between mean shifts were 0.32 V off, where 0.25 was allowed and predicting no change gives 0.44. That supports a large change's direction, and not its size. The other quantities are unchecked. Measured with Dy alone, in other stacks: about −0.25 V from a 1 nm cap, of which an unknown share reached the interface (Van Elshocht et al., Journal of Vacuum Science and Technology B 27, 209, 2009). No measured shift was compared for V.", "limits": "There is no silicon channel, gate metal or fixed charge, and the layer was put at the interface by hand. The potentials have no explicit long-range electrostatics. PET-MAD's energies favour large dipoles more than r²SCAN's do, so it probably exaggerates differences between layers. The slab's free faces can set its gap. The melt's height is fixed by an assumed volume for each oxide, which the added thickness mostly repeats.", "note": "This is one small glass. Its step scatters from glass to glass by 0.6 to 1.2 V, depending on the layer, so only the mean of many is a prediction. A state's shares are as our DFT code divides it among the atoms, and another division would give other shares.", "caution": "Some of these results are doubtful; see the notes after them.", "zero_of_the_shifts": "The blank only adds HfO₂ to HfO₂, which should shift nothing, yet its vacuum step lies 0.26 ± 0.05 V from that of the stack with no layer, for an unknown cause. So the zero of these shifts is unsure by about that much, and those from the blank were mostly more negative than the measured ones.", "threshold_shift_of_all_cells_V": {"mean": -0.297, "standard_error": 0.083, "cells": 126, "mean_from_the_stack_with_no_layer": -0.037}, "r2SCAN": {"vacuum_step_hafnia_less_silica_eV": -1.147, "slab_gap_eV": 2.646, "highest_filled_state_shares": {"Si": 0.0, "O": 0.95, "Hf": 0.05, "Dy": 0.0, "V": 0.0}, "lowest_empty_state_shares": {"Si": 0.0, "O": 0.28, "Hf": 0.01, "Dy": 0.01, "V": 0.7}, "threshold_shift_V": 0.296, "largest_force_left_eV_per_angstrom": 0.099, "dopants": {"Dy": {"effective_coordination_number": 4.76, "oxygen_bond_angstrom": 2.202, "share_of_its_oxygens_on_Si": 0.22, "share_of_its_oxygens_on_Hf": 0.39}, "V": {"effective_coordination_number": 3.87, "oxygen_bond_angstrom": 1.719, "share_of_its_oxygens_on_Si": 0.07, "share_of_its_oxygens_on_Hf": 0.4}}, "Si_O_Si_bridges": 46, "oxygens_on_one_Si": 4, "O_O_bonds": 0}, "structure_from_the_learned_potentials": {"cell_angstrom": [10.5, 10.5, 30.0], "elements": "Si O Si O O O O O O Si O O O O Si Si O Si O Si O O O O Si O Si Si O O Si O O Si Si Si O O O Si O Si O O O Si Si Si Si O O O O O O O O O O O Si Si O O Si O O Si O O O O O O O Hf Hf O O Hf O O O Hf O O Hf O Hf O O Hf O Hf O O Hf Hf O O Hf O O Hf O O O O Hf Hf Hf O O O O O Hf O Hf O O O O O O O O Hf Hf O O O Hf Hf Hf O O O O O O Hf Hf O Dy V O O O V O Dy V O O O O O O O O O Dy O O Dy V O", "tags": "000101000011010100011110011110011111011001010010000110010001110111100011112121111121212121212111112212112121222211122122222112111221221212221222111111111111111111111111", "positions_angstrom": [[9.522, 5.212, 6.65], [1.116, 10.161, 7.86], [8.882, 2.516, 6.643], [1.894, 9.898, 11.938], [2.77, 6.05, 5.818], [8.268, 3.095, 12.635], [8.828, 3.955, 5.866], [6.67, 3.954, 9.216], [2.35, 8.626, 5.935], [1.227, 9.735, 6.271], [0.294, 7.792, 12.64], [9.63, 5.364, 12.739], [7.623, 1.512, 6.376], [4.53, 8.302, 10.283], [9.323, 7.994, 6.59], [3.387, 4.424, 9.387], [2.025, 3.406, 5.555], [4.542, 7.228, 9.101], [2.175, 1.933, 7.606], [2.992, 0.393, 11.266], [8.371, 1.027, 10.986], [0.793, 1.799, 9.804], [2.61, 1.904, 11.714], [5.944, 7.46, 8.282], [6.15, 8.318, 6.902], [4.503, 10.464, 11.673], [9.488, 6.911, 12.196], [10.194, 7.993, 9.672], [2.884, 0.305, 9.645], [8.635, 5.38, 8.018], [1.447, 2.0, 6.148], [6.842, 9.484, 10.65], [6.168, 2.254, 11.186], [5.412, 9.163, 11.319], [9.423, 3.967, 11.933], [1.459, 2.776, 10.956], [1.71, 0.561, 5.428], [4.27, 3.11, 9.652], [5.43, 8.271, 12.723], [3.375, 7.465, 6.386], [9.518, 6.581, 5.807], [7.434, 1.783, 12.115], [7.717, 8.217, 6.482], [4.241, 5.765, 9.751], [3.365, 7.484, 8.011], [2.111, 4.739, 6.531], [1.573, 8.318, 11.796], [8.258, 4.146, 8.993], [6.875, 0.624, 7.542], [3.033, 4.495, 7.827], [9.944, 7.774, 8.096], [7.048, 0.971, 13.431], [0.33, 3.181, 12.019], [5.924, 9.937, 6.994], [8.842, 2.826, 8.241], [9.536, 9.386, 10.172], [4.935, 7.755, 5.931], [0.576, 4.932, 7.03], [10.242, 9.147, 5.901], [1.25, 8.0, 10.214], [8.18, 10.231, 10.038], [5.8, 2.668, 9.672], [5.98, 1.523, 8.535], [9.46, 6.853, 10.563], [4.012, 7.916, 13.548], [9.012, 4.231, 10.402], [8.174, 7.54, 12.806], [1.67, 0.915, 8.758], [10.326, 1.927, 6.271], [8.086, 10.448, 8.387], [2.07, 4.151, 10.308], [2.857, 7.574, 12.472], [6.661, 6.392, 19.04], [3.207, 1.222, 19.01], [1.39, 4.655, 24.568], [1.592, 10.473, 19.142], [8.395, 6.1, 23.038], [10.152, 0.987, 18.851], [1.35, 0.371, 17.134], [10.124, 7.664, 20.398], [6.6, 1.176, 18.972], [1.371, 1.116, 20.861], [6.638, 2.265, 22.562], [10.132, 2.448, 20.381], [1.384, 2.212, 24.505], [8.436, 3.623, 20.637], [3.139, 3.508, 24.144], [3.183, 9.23, 18.907], [6.64, 3.515, 24.148], [1.308, 3.619, 20.626], [4.893, 9.906, 24.564], [3.161, 2.575, 20.483], [10.137, 7.507, 22.547], [3.128, 7.789, 20.394], [8.407, 1.097, 20.835], [1.246, 8.882, 20.422], [8.242, 10.401, 19.102], [4.902, 10.393, 19.216], [6.643, 10.234, 22.751], [8.396, 9.912, 24.562], [6.628, 2.519, 20.458], [3.143, 4.979, 22.752], [6.595, 9.192, 18.852], [6.644, 7.814, 20.422], [10.14, 10.234, 22.741], [4.922, 3.656, 20.782], [3.138, 2.258, 22.556], [1.424, 6.363, 20.853], [4.893, 0.849, 23.042], [10.143, 8.761, 24.13], [1.391, 0.846, 23.029], [10.132, 2.261, 22.55], [3.188, 3.981, 19.009], [6.578, 3.898, 18.911], [8.404, 6.368, 20.918], [8.391, 2.219, 24.514], [4.893, 6.097, 23.041], [8.425, 0.488, 17.099], [3.145, 8.76, 24.134], [6.653, 7.513, 22.556], [3.147, 7.506, 22.552], [3.145, 10.23, 22.744], [4.887, 4.658, 24.572], [10.106, 6.269, 18.936], [4.891, 8.911, 20.678], [1.393, 7.464, 24.5], [4.912, 1.115, 20.906], [1.417, 5.062, 19.162], [8.32, 5.104, 19.248], [8.403, 7.469, 24.512], [6.642, 4.985, 22.759], [9.92, 8.906, 18.199], [8.391, 0.853, 23.036], [1.392, 6.092, 23.034], [4.912, 5.094, 19.283], [4.886, 2.215, 24.518], [10.14, 3.766, 18.655], [4.898, 7.465, 24.51], [8.392, 4.663, 24.569], [10.142, 4.979, 22.748], [4.824, 6.4, 20.877], [6.648, 8.762, 24.14], [10.139, 3.509, 24.14], [1.394, 9.906, 24.555], [10.127, 4.289, 16.504], [10.189, 8.32, 16.53], [8.494, 8.881, 20.493], [10.092, 9.843, 15.582], [4.997, 5.15, 17.111], [10.231, 0.717, 16.724], [4.387, 6.735, 14.554], [7.029, 7.27, 14.475], [6.516, 4.483, 16.487], [6.353, 9.191, 15.335], [4.916, 0.265, 16.832], [3.112, 6.468, 18.825], [3.673, 9.216, 14.529], [1.509, 5.016, 17.038], [1.225, 7.698, 16.359], [6.736, 5.179, 14.992], [9.022, 7.293, 15.866], [4.513, 8.082, 17.012], [3.16, 6.388, 16.509], [10.19, 2.176, 15.893], [6.388, 2.862, 16.165], [6.933, 0.875, 15.562], [4.746, 9.317, 15.968], [8.15, 4.897, 17.14]]}, "structure_after_r2SCAN": {"cell_angstrom": [10.5, 10.5, 30.0], "elements": "Si O Si O O O O O O Si O O O O Si Si O Si O Si O O O O Si O Si Si O O Si O O Si Si Si O O O Si O Si O O O Si Si Si Si O O O O O O O O O O O Si Si O O Si O O Si O O O O O O O Hf Hf O O Hf O O O Hf O O Hf O Hf O O Hf O Hf O O Hf Hf O O Hf O O Hf O O O O Hf Hf Hf O O O O O Hf O Hf O O O O O O O O Hf Hf O O O Hf Hf Hf O O O O O O Hf Hf O Dy V O O O V O Dy V O O O O O O O O O Dy O O Dy V O", "tags": "000101000011010100011110011110011111011001010010000110010001110111100011112121111121212121212111112212112121222211122122222112111221221212221222111111111111111111111111", "positions_angstrom": [[9.522, 5.212, 6.65], [1.116, 10.161, 7.86], [8.882, 2.516, 6.643], [1.897, 9.863, 11.916], [2.77, 6.05, 5.818], [8.265, 3.084, 12.628], [8.828, 3.955, 5.866], [6.67, 3.954, 9.216], [2.35, 8.626, 5.935], [1.227, 9.735, 6.271], [0.256, 7.793, 12.609], [9.603, 5.365, 12.736], [7.623, 1.512, 6.376], [4.507, 8.362, 10.22], [9.323, 7.994, 6.59], [3.384, 4.43, 9.387], [2.025, 3.406, 5.555], [4.542, 7.228, 9.101], [2.175, 1.933, 7.606], [2.978, 0.388, 11.264], [8.389, 1.062, 10.935], [0.786, 1.8, 9.798], [2.578, 1.892, 11.725], [5.944, 7.46, 8.282], [6.15, 8.318, 6.902], [4.499, 10.492, 11.659], [9.445, 6.909, 12.171], [10.17, 7.982, 9.666], [2.884, 0.318, 9.644], [8.635, 5.38, 8.018], [1.447, 2.0, 6.148], [6.834, 9.525, 10.621], [6.166, 2.263, 11.171], [5.401, 9.2, 11.264], [9.411, 3.968, 11.925], [1.449, 2.777, 10.949], [1.71, 0.561, 5.428], [4.266, 3.116, 9.645], [5.396, 8.246, 12.614], [3.375, 7.465, 6.386], [9.518, 6.581, 5.807], [7.44, 1.781, 12.071], [7.717, 8.217, 6.482], [4.236, 5.774, 9.764], [3.365, 7.484, 8.011], [2.111, 4.739, 6.531], [1.537, 8.294, 11.751], [8.258, 4.146, 8.993], [6.875, 0.624, 7.542], [3.033, 4.495, 7.827], [9.944, 7.774, 8.096], [7.036, 0.912, 13.331], [0.324, 3.194, 12.013], [5.924, 9.937, 6.994], [8.842, 2.826, 8.241], [9.524, 9.374, 10.184], [4.935, 7.755, 5.931], [0.576, 4.932, 7.03], [10.242, 9.147, 5.901], [1.226, 7.99, 10.174], [8.189, 10.243, 10.027], [5.795, 2.673, 9.661], [5.98, 1.523, 8.535], [9.448, 6.829, 10.539], [3.971, 7.854, 13.389], [9.012, 4.23, 10.398], [8.1, 7.524, 12.709], [1.67, 0.915, 8.758], [10.326, 1.927, 6.271], [8.086, 10.448, 8.387], [2.067, 4.148, 10.306], [2.819, 7.48, 12.332], [6.523, 6.357, 18.734], [3.062, 1.186, 18.725], [1.245, 4.628, 24.269], [1.449, 10.44, 18.859], [8.25, 6.073, 22.739], [10.022, 0.951, 18.559], [1.228, 0.331, 16.841], [9.987, 7.612, 20.125], [6.463, 1.142, 18.656], [1.229, 1.085, 20.571], [6.493, 2.237, 22.263], [9.988, 2.413, 20.085], [1.238, 2.184, 24.206], [8.293, 3.588, 20.337], [2.994, 3.48, 23.845], [3.03, 9.197, 18.636], [6.495, 3.487, 23.85], [1.154, 3.584, 20.335], [4.748, 9.878, 24.266], [3.015, 2.539, 20.188], [9.992, 7.48, 22.248], [2.981, 7.753, 20.1], [8.258, 1.064, 20.535], [1.086, 8.844, 20.123], [8.105, 10.374, 18.812], [4.757, 10.351, 18.935], [6.498, 10.207, 22.452], [8.251, 9.885, 24.264], [6.486, 2.48, 20.155], [2.998, 4.951, 22.454], [6.465, 9.158, 18.558], [6.51, 7.777, 20.116], [9.994, 10.206, 22.442], [4.784, 3.621, 20.486], [2.993, 2.23, 22.258], [1.283, 6.327, 20.559], [4.748, 0.821, 22.744], [9.998, 8.734, 23.832], [1.246, 0.818, 22.731], [9.987, 2.234, 22.252], [3.04, 3.944, 18.726], [6.435, 3.862, 18.606], [8.254, 6.332, 20.621], [8.246, 2.192, 24.215], [4.748, 6.069, 22.742], [8.314, 0.435, 16.819], [2.999, 8.732, 23.836], [6.508, 7.485, 22.257], [3.002, 7.478, 22.253], [3.0, 10.203, 22.445], [4.742, 4.63, 24.274], [9.957, 6.237, 18.643], [4.753, 8.869, 20.381], [1.247, 7.437, 24.201], [4.778, 1.086, 20.609], [1.266, 5.018, 18.875], [8.183, 5.066, 18.954], [8.258, 7.441, 24.214], [6.497, 4.958, 22.46], [9.829, 8.888, 17.836], [8.246, 0.825, 22.737], [1.247, 6.064, 22.735], [4.765, 5.052, 19.002], [4.741, 2.187, 24.219], [9.992, 3.724, 18.364], [4.753, 7.438, 24.212], [8.247, 4.635, 24.27], [9.997, 4.951, 22.45], [4.678, 6.369, 20.576], [6.503, 8.735, 23.842], [9.993, 3.481, 23.841], [1.249, 9.878, 24.256], [9.991, 4.212, 16.212], [10.094, 8.271, 16.204], [8.376, 8.839, 20.165], [9.969, 9.785, 15.255], [4.85, 5.106, 16.842], [10.117, 0.644, 16.412], [4.37, 6.693, 14.4], [6.929, 7.19, 14.365], [6.36, 4.401, 16.243], [6.216, 9.113, 15.195], [4.725, 0.19, 16.624], [2.954, 6.426, 18.53], [3.552, 9.15, 14.333], [1.355, 4.967, 16.769], [1.134, 7.65, 16.035], [6.58, 5.067, 14.735], [8.895, 7.221, 15.62], [4.362, 7.997, 16.84], [3.011, 6.308, 16.255], [10.064, 2.117, 15.609], [6.16, 2.789, 15.935], [6.736, 0.796, 15.427], [4.594, 9.219, 15.789], [8.013, 4.829, 16.852]]}, "notes_on_the_results": {"known_limit": "Where our DFT code holds a lanthanide's 4f shell in the core, it uses pslibrary's PAW files with an added f projector. That projector was set by agreement with VASP, so a repeat in VASP isn't wholly independent. "}, "run_times": ["melt and quench of 2 cells with the learned potential PET-MAD, 64 runs (168 atoms): 2,543 to 5,725 s each on 4 vCPUs (AMD EPYC, Intel Xeon).", "r²SCAN relaxation in our DFT code, 128 runs (168 atoms): 115 to 1,198 s each on 16 vCPUs (AMD EPYC, Intel Xeon).", "HSE06 single point in our DFT code, 4 runs (168 atoms): 693 to 1,513 s each on 16 vCPUs (AMD EPYC, Intel Xeon)."]}